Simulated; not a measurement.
{"formula": "C13H18N4O3", "space_group": "C2/c", "property": "spin–orbit splittings at the band edges", "method": {"name": "r²SCAN with spin–orbit coupling", "program": "dft", "known_error": "In our tests on 11 semiconductors with no atom heavier than tellurium, r²SCAN's split-off energies were typically 5% under the measured ones (in Carrier and Wei, arXiv:cond-mat/0403409), while its gaps are usually too narrow, and its spin splittings have had only one test against measurement (Sakano et al., arXiv:1205.3005)."}, "notes": ["The bands, and so the gap, were made self-consistent with spin–orbit coupling, with no atom moved.", "The crystal has an inversion, which with time reversal keeps every level twofold, so no band's spins are split.", "Coordinates of k are in the reciprocal axes of the conventional cell.", "The remaining notes are on the crystal's structure and ground state.", "In a crystal of molecules, the gap in r²SCAN+rVV10 was typically 35 to 45% narrower than by G₀W₀ in our tests."], "values": {"r²SCAN_gap_without_the_coupling_eV": 3.37, "r²SCAN_gap_with_the_coupling_eV": 3.37, "valence_top_at": "near k = (1, 0.33, 0)", "conduction_bottom_at": "Γ", "valence_spin_splitting_meV": 0, "valence_spin_splitting_coefficient_α_eV_Å": 0, "conduction_spin_splitting_meV": 0, "conduction_spin_splitting_coefficient_α_eV_Å": 0}, "structure": {"cell": {"a": 16.218, "b": 6.914, "c": 11.76, "beta": 93.75}, "sites": [["C", "4e", 0, 0.0869, 0.25], ["C", "8f", 0.0859, 0.0686, 0.4298], ["C", "8f", 0.1589, 0.4166, 0.6306], ["C", "8f", 0.1761, 0.079, 0.4061], ["C", "8f", 0.2022, 0.1647, 0.3073], ["C", "8f", 0.2143, 0.333, 0.7113], ["C", "8f", 0.2363, 0.0012, 0.9813], ["H", "8f", 0.0372, 0.1658, 0.8329], ["H", "8f", 0.0413, 0.466, 0.3361], ["H", "8f", 0.0618, 0.2126, 0.4468], ["H", "8f", 0.079, 0.0179, 1.0063], ["H", "8f", 0.1018, 0.4407, 0.9311], ["H", "8f", 0.0929, 0.4175, 0.6416], ["H", "8f", 0.1571, 0.2288, 0.2462], ["H", "8f", 0.1914, 0.2688, 0.787], ["H", "8f", 0.2187, 0.0703, 0.0592], ["O", "4e", 0, 0.2683, 0.25], ["O", "8f", 0.0559, 0.4122, 0.874], ["N", "8f", 0.0356, 0.0177, 0.8371], ["N", "8f", 0.183, 0.5, 0.0358]], "relaxed_in": "r²SCAN+rVV10", "starting_structure": "a measured one from the Crystallography Open Database"}, "ground_state": {"method": "r²SCAN+rVV10", "program": "dft", "energy_above_hull_meV_per_atom": 150, "magnetic_order": "none"}, "notes_on_the_results": {"notes": ["Without the coupling, neither edge is a threefold level that lies clear of the other bands, so no split-off energy is given.", "The remaining notes are on the crystal's structure and ground state.", "Its volume ends 8% smaller than in the measured structure from which it began. The calculation leaves out thermal and zero-point expansion."]}, "run_times": {"this_property": ["r²SCAN single point, 2 runs (76 atoms): 10 s (16 k-points) and 36 s (72 k-points) on 16 vCPUs (Intel Xeon).", "r²SCAN single point with band energies, 2 runs (76 atoms, 16 k-points): 14 s (bands at 15 k-points) and 30 s (bands at 52 k-points) on 16 vCPUs (Intel Xeon).", "r²SCAN+SOC single point with band energies (76 atoms, 16 k-points, with a search for the band edges over many further k-points): 65 s on 16 vCPUs (Intel Xeon).", "Together these used 41 vCPU-minutes."]}}